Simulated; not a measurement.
{"formula": "Zn2GeSiN4", "space_group": "I-4", "property": "surface energy and band edges", "of": {"face": "(1 1 0)", "terminations": ["N, with ZnGe at 0.17 Å beneath it as cut", "N, with ZnSi at 0.11 Å beneath it as cut"]}, "method": {"name": "r²SCAN on a slab, with HSE06 for the band edges that are marked so", "program": "dft", "known_error": "In our tests on ten faces, ionisation energies were on average 0.4 eV off in HSE06 and 0.8 in r²SCAN, and up to 1.1 and 1.7 too low (MgO), and seven faces' affinities 0.3 and 0.4 eV off on average, and up to 0.9 and 1.2; the surface energy is untested."}, "notes": ["The band edges are the crystal's own, and leave out the face's states in the gap, which either side may hold.", "The cut breaks 7.4 Zn–N (2.03 to 2.04 Å), 3.7 Ge–N (1.86 Å) and 3.7 Si–N (1.75 Å) bonds per nm², for the two new faces together.", "The slab's two sides differ, so its energy and stress are their means, and any pair of numbers is in the order of the terminations.", "The slab is bare and stoichiometric. A learned potential (PET-OMat) chose its cut and starting positions, from which r²SCAN relaxed it, with its middle held. A reconstruction may have been missed.", "The remaining notes are on the crystal's structure and ground state.", "The gap in r²SCAN is typically 20 to 30% too narrow, by our tests."], "values": {"mean_surface_energy_J_per_m2": 2.12, "ionisation_energy_eV": [6.43, 6.51], "electron_affinity_eV": [3.43, 3.5], "ionisation_energy_hse06_eV": [6.98, 7.09], "electron_affinity_hse06_eV": [2.97, 3.08], "filled_surface_states_above_valence_top_eV": 0.47, "empty_surface_states_below_conduction_bottom_eV": 0.29, "mean_tensile_surface_stress_averaged_over_directions_N_per_m": -0.2, "outer_atoms_move_out_from_slab_middle_A": [{"N": 0.08}, {"N": 0.08}]}, "structure": {"cell": {"a": 4.496, "c": 8.515}, "sites": [["Zn", "2a", 0, 0, 0], ["Zn", "2c", 0, 0.5, 0.25], ["Ge", "2b", 0, 0, 0.5], ["Si", "2d", 0, 0.5, 0.75], ["N", "8g", 0.2059, 0.2607, 0.6299]], "relaxed_in": "r²SCAN", "starting_structure": "a calculated one from the Open Quantum Materials Database", "slab": {"atoms": 48, "thickness_A": 19.1, "surface_cell": {"a": 5.31, "b": 5.31, "gamma": 106.5}}}, "ground_state": {"method": "r²SCAN", "program": "dft", "energy_above_hull_meV_per_atom": 9, "magnetic_order": "none"}, "run_times": {"this_property": ["The learned potential PET-OMat, first guess at the structure, which DFT may not use (8 atoms): 9 s on 4 vCPUs (AMD EPYC).", "The learned potential PET-OMat, screening and relaxations of candidate slabs, 4 runs (at most 128 atoms): from 56 s (1 face) to 12 min (14 faces) on 16 vCPUs, summing to 16 min.", "r²SCAN single point, 21 runs: from 15 s (32 atoms, 16 k-points, cell with vacuum) to 9.7 min (112 atoms, 49 k-points, cell with vacuum) on 16 vCPUs (AMD EPYC), summing to 37 min.", "r²SCAN single point, 7 runs: from 10 s (8 atoms, 128 k-points) to 25 s (16 atoms, 96 k-points) on 4 vCPUs (AMD EPYC), summing to 2.1 min.", "r²SCAN relaxation in a fixed cell, 5 runs (cell with vacuum): from 20 s (32 atoms, 16 k-points, 5 steps) to 2.3 min (80 atoms, 36 k-points, 6 steps) on 16 vCPUs (AMD EPYC), summing to 4.9 min.", "r²SCAN single point with band energies (48 atoms, 16 k-points, bands at 38 k-points, cell with vacuum): 53 s on 16 vCPUs (AMD EPYC).", "r²SCAN single point with band energies (8 atoms, 75 k-points, bands at 1 k-point): 8 s on 4 vCPUs (AMD EPYC).", "HSE06 single point with band energies (8 atoms, 75 k-points, bands at 3 k-points): 15 s on 16 vCPUs (AMD EPYC).", "HSE06 single point, 2 runs (cell with vacuum): 3.9 min (32 atoms, 9 k-points) and 39 min (48 atoms, 16 k-points) on 16 vCPUs (AMD EPYC).", "Together these used 27 vCPU-hours.", "These runs were for 6 cuts of its faces together."]}}